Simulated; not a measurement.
{"formula": "Ni5Cu2Al", "space_group": "I4/mmm", "property": "optical response and colour of a metal", "method": {"name": "r²SCAN", "program": "dft", "known_error": "In our tests on 21 metals, its reflectance near 633 nm missed the measured one by 4 percentage points in the median, but by 19 to 28 in copper, TiN and AuAl₂, and in an earlier test by 38 in VN."}, "notes": ["The spectrum is that of independent particles, without local fields or spin–orbit coupling. The free electrons' damping isn't calculated, but taken as 0.1 eV. The transitions between bands are smeared by 0.1 eV, and their lifetimes, which would smooth peaks and dips, are left out.", "A reflectance is a flat surface's at normal incidence, and the colour is that of its mirror reflection in daylight. They and ε are means over polarisations. The film is free-standing and has that mean ε, and the sunlight is AM1.5G. The sphere is far smaller than the wavelength, and a value for a range is a mean over photon energy.", "r²SCAN puts the filled d bands of Cu too high, so any transitions from them begin too low, in a true metal by some tenths of an eV. These are the figures of the magnetic order that is given, and can change much with that order. The plasma energy and colour can be far off if the moments are false.", "The lowest plasmon is taken as the first energy at which ε₁ rises through zero with an ε₂ under 2, or under 5 if that zero is sharp.", "The remaining notes are on the crystal's structure and ground state.", "r²SCAN can give a metal moments that are too large, or that the real one lacks, and can choose the wrong order."], "caution": "The crystal's structure or ground state is in some doubt; see the notes after the results.", "values": {"unscreened_plasma_energy_of_free_electrons_eV": 4.52, "polarisation_of_plasmon_and_onset": "none, as they are those of the mean ε", "lowest_plasmon_eV": null, "interband_onset_eV": null, "reflectance_percent": {"450 nm": 62, "550 nm": 67, "633 nm": 68, "650 nm": 69}, "permittivity_at_633_nm": {"ε1": -13, "ε2": 21}, "interband_ε2": {"0.5 eV": 70, "0.75 eV": 66, "1 eV": 55, "1.25 eV": 40, "1.5 eV": 34, "2 eV": 20, "3 eV": 9.4, "5 eV": 6.8}, "plasmonic_quality_−ε1/ε2_at_633_nm": 0.61, "colour_CIELAB": {"L*": 85, "a*": -1, "b*": 4, "C*": 4}, "sunlight_absorbed_by_an_opaque_piece_percent": 31, "daylight_through_a_10_nm_film_percent": 22, "width_of_hyperbolic_range_eV": 0.0, "absorption_of_a_small_sphere_in_water_um2_per_um3": {"400 to 700 nm": 17, "700 to 1350 nm": 3.5}, "mean_interband_ε2_from_800_to_2500_nm": 52}, "structure": {"cell": {"a": 3.566, "c": 13.772}, "sites": [["Ni", "2a", 0, 0, 0], ["Ni", "8g", 0, 0.5, 0.1239], ["Cu", "4e", 0, 0, 0.2496], ["Al", "2b", 0, 0, 0.5]], "relaxed_in": "r²SCAN", "starting_structure": "a calculated one from the Alexandria database"}, "ground_state": {"method": "r²SCAN", "program": "dft", "energy_above_hull_meV_per_atom": 33, "magnetic_order": "ferromagnetic", "kind_of_order_is_decided_in_this_method": false}, "notes_on_the_results": {"notes": ["The free electrons' plasma energy is 4.52 eV (4.5 across c and 4.6 along c). The mean ε₁ first rises through zero at 4.56 eV, but with an ε₂ of 5.0 that is too damped to count as a plasmon. With such a loss a zero counts only if its width is under a fifth of its energy, and this one's width is 1.87 eV. The mean ε has no plasmon up to 24 eV.", "Up to 8 eV, the mean ε₂ of the transitions between bands has a local peak of 8.8 at 5.5 eV. It is already over 1 at 0.3 eV, the lowest energy that is looked at, so no onset is given.", "At 633 nm, depending on the polarisation, it reflects 69% across c and 66% along c, a contrast of 3 points.", "Between 0.5 and 5 eV, a small sphere of it in water absorbs with its most prominent peak at 4.11 eV, where its cross-section for each volume is 73 μm² per μm³ and ε is −1.4 + 5.0i for the polarisation that absorbs most. The sphere's plasmon needs ε₁ near −3.5 and a small ε₂.", "From 4.42 eV to 4.62 eV, ε₁ is negative for one polarisation and positive for another. But to count as hyperbolic it has to be larger in size than ε₂ in both, and no such range is 0.05 eV wide. Within that stretch it comes nearest at 4.53 eV, where ε is −0.50 + 5.1i across c and 0.53 + 4.9i along c.", "The remaining notes are on the crystal's structure and ground state.", "The magnetic order is undecided, since the lowest states are too close to rank with confidence."]}, "run_times": {"this_property": ["r²SCAN single point with independent-particle optics (8 atoms, 1,024 k-points, 512-point k-mesh for the optics, 124 bands, k·p interpolation between the k-points, spin-polarised): 3.5 min on 4 vCPUs (AMD EPYC)."]}}